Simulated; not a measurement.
{"material": "amorphous Ta₅₀Ti₂₉Al₂₁ oxide", "nominal_atomic_percent": {"Al": 6.68, "O": 68.2, "Ta": 15.9, "Ti": 9.22}, "how_its_cells_were_made": "The learned potential PET-MAD-S 1.6 cooled 6 melts of about 98 atoms (starting temperature 3900 to 4400 K) at 85 to 97 K/ps, with its pressure corrected to DFT's, to 45% of their starting temperature, and then to 300 K in a few ps. VASP, in r²SCAN+rVV10 without spin, then relaxed each glass's atoms and volume at 0 K. Springs kept the hot anions from pairing. So fast a quench leaves more disorder than a real glass has, and the composition may really crystallise or unmix.", "cell": "Number 2 of 6. One cell's values scatter about the glass's.", "atoms_in_the_cell": {"Al": 7, "O": 66, "Ta": 15, "Ti": 9}, "structure": {"method": "A learned potential's quench, last relaxed in r²SCAN+rVV10 by our DFT code.", "cubic_cell_side_angstrom": 10.653, "positions_angstrom": {"Al": [[5.99, 1.08, 0.49], [5.65, 10.55, 5.65], [3.3, 5.06, 9.44], [3.8, 6.79, 6.99], [3.46, 0.11, 0.84], [10.14, 4.69, 1.84], [8.24, 8.5, 6.78]], "O": [[9.24, 3.64, 8.57], [5.65, 2.97, 8.02], [2.14, 10.23, 8.24], [1.55, 7.62, 1.63], [4.81, 0.2, 7.16], [0.87, 4.96, 2.89], [7.83, 1.57, 7.98], [9.51, 6.38, 8.95], [5.01, 7.84, 1.95], [8.57, 8.06, 0.3], [2.11, 7.4, 7.25], [2.74, 10.52, 2.55], [9.08, 3.49, 2.71], [6.91, 2.51, 10.44], [2.86, 2.21, 7.92], [10.0, 8.11, 6.65], [6.16, 7.7, 10.32], [4.45, 3.96, 3.35], [7.62, 4.74, 7.12], [0.51, 1.7, 9.0], [0.32, 9.87, 0.47], [1.66, 4.47, 9.3], [7.43, 0.55, 1.64], [6.91, 2.65, 3.3], [8.72, 5.31, 5.0], [9.1, 2.77, 5.7], [3.24, 6.67, 10.12], [6.63, 6.37, 3.75], [4.59, 0.96, 4.37], [10.41, 3.4, 0.41], [7.94, 7.69, 5.22], [1.88, 0.45, 5.53], [4.28, 8.09, 8.1], [8.79, 5.85, 2.49], [5.18, 9.08, 4.71], [5.15, 10.27, 1.38], [3.4, 6.72, 3.44], [4.49, 4.09, 10.21], [5.05, 6.6, 5.74], [6.73, 10.31, 10.11], [10.04, 0.38, 6.93], [2.22, 2.75, 3.52], [2.36, 5.09, 5.35], [7.34, 8.65, 2.67], [8.74, 0.48, 4.27], [6.56, 1.54, 5.61], [0.87, 7.89, 9.43], [3.2, 9.07, 0.14], [9.93, 8.24, 2.62], [3.63, 5.18, 7.72], [3.26, 5.16, 1.55], [7.14, 7.17, 7.49], [2.1, 1.22, 0.48], [9.2, 0.66, 10.21], [4.48, 0.87, 10.0], [6.42, 4.32, 5.03], [1.0, 2.87, 6.51], [7.23, 5.24, 9.64], [8.45, 8.9, 8.56], [10.47, 5.89, 0.49], [10.24, 1.3, 2.06], [7.37, 10.01, 6.39], [4.84, 2.07, 1.52], [6.52, 4.71, 1.68], [3.95, 3.06, 5.79], [0.18, 5.29, 7.26]], "Ta": [[7.71, 7.08, 9.37], [4.87, 3.89, 1.38], [0.29, 1.3, 0.25], [8.44, 1.06, 6.12], [2.71, 8.6, 8.96], [7.51, 4.54, 3.35], [2.75, 1.0, 3.98], [8.51, 1.52, 2.76], [3.28, 7.18, 1.33], [1.18, 1.11, 7.35], [6.48, 9.0, 1.03], [2.56, 4.71, 3.53], [10.5, 8.14, 0.79], [10.51, 4.71, 9.57], [7.23, 3.44, 8.88]], "Ti": [[9.34, 4.38, 6.5], [5.41, 2.78, 4.77], [8.13, 0.01, 9.03], [2.58, 3.82, 6.72], [0.31, 7.14, 7.69], [5.07, 7.5, 3.95], [4.51, 1.51, 8.3], [6.94, 6.06, 5.87], [8.49, 7.47, 3.43]]}}, "density": {"method": "The volume that VASP's r²SCAN+rVV10 gave after the learned potential's quench.", "known_error": "It was 4% from the measured density (root mean square) in 45 oxide glasses and dense films.", "g_per_cm3": 6.03}, "thermal_conductivity": {"method": "Calculated by the harmonic theory of Allen and Feldman, in r²SCAN+rVV10 without spin, by our plane-wave PAW DFT code. That relaxed the cell's atoms again at its volume, to 0.003 eV/Å, and found its force constants by perturbation theory, at 500 eV and Γ. They were interpolated to 4×4×4 wavevectors, with the long-ranged forces of the Born charges. A mode's diffusivity sums its couplings to the others by the heat flux, and we gave that sum's delta function a Gaussian's standard deviation of 1.3 meV, which is four spacings of the lower half of the modes. The modes have Bose–Einstein statistics, and the structure is frozen at every temperature. Anharmonicity, the long free paths of sound waves, any electrons' heat and a film's interfaces are left out.", "known_error": "It usually reads low, and it failed its check on films. For about 55 bulk oxide glasses at room temperature, it gave a median 0.8 of the measured value, and 0.65 to 1.1 for eight in ten. About a quarter of those were measured as diffusivities, which we multiplied by our own heat capacities. For 19 oxide and nitride films the median was 0.8 too, but that range was 0.5 to 1.6, and it predicted the changes between one laboratory's films no better than assuming none. In–Zn and In–Ga–Zn oxides read 0.45 to 0.75, and no oxide of Hf or Zr could be checked. Other temperatures are nearly unchecked, and the cold values can be much lower still, as Si₃N₄'s was at 100 K.", "at_300_k_w_per_m_k": 0.784, "along_x_y_and_z_at_300_k_w_per_m_k": [0.776, 0.766, 0.81], "by_temperature_w_per_m_k": {"100 K": 0.356, "150 K": 0.509, "200 K": 0.627, "250 K": 0.717, "300 K": 0.784, "400 K": 0.873, "500 K": 0.925, "600 K": 0.958}}, "dielectric_response": {"method": "Perturbation theory in r²SCAN+rVV10 by our DFT code, on a shifted 2×2×2 mesh, with the ions' part from the harmonic modes at Γ. One soft mode can dominate that part in a cell.", "known_error": "These weren't themselves checked against measurements. In 356 oxide cells both constants were a median 2% above those of a method in VASP, whose static constant erred by about 25% against measured oxides. That one was 1.6 to 1.8 times too high for five of nine films with much La or Zr, and only 0.4 to 0.6 of the four highest measured constants, those of Nb₂O₅, SrTa₂O₆, LaLuO₃ and a bismuth borate.", "electronic_dielectric_constant": 4.29, "static_dielectric_constant": 19.5, "mean_born_charges_e": {"Al": 3.45, "O": -2.36, "Ta": 5.96, "Ti": 4.68}}, "run_times": ["r²SCAN+rVV10 relaxation, perturbation theory with a field and Allen–Feldman sums in our DFT code (97 atoms): 433 s on 16 vCPUs (AMD EPYC)."]}